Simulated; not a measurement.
{"formula": "TiCd", "space_group": "P4/nmm", "property": "magnetic moments under pressure", "method": {"name": "r²SCAN, from cells of slightly less and more volume with the shape and atoms relaxed, at 0 K", "program": "dft", "known_error": "In our tests of r²SCAN on three strongly magnetic metals, the net moment's fall with pressure was within 12% of the measured one in two of them, but three times too small in YFe₂, and in 29 crystals whose d ln m/d ln V was 1 or more, another meta-GGA found no magnetic order in half, and typically differed by a factor of two in the rest."}, "caution": "Some of these results are doubtful; see the notes after them.", "structure": {"origin_choice": 2, "cell": {"a": 2.873, "c": 9.115}, "sites": [["Ti", "2c", 0.25, 0.25, 0.1124], ["Cd", "2c", 0.25, 0.25, 0.6328]], "relaxed_in": "r²SCAN", "starting_structure": "a measured one from the Crystallography Open Database"}, "values": {"log_moment_slope_with_log_volume": 4.14, "hydrostatic_bulk_modulus_GPa": 87.3}, "ground_state": {"method": "r²SCAN", "program": "dft", "energy_above_hull_meV_per_atom": 0, "magnetic_order": "antiferromagnetic"}, "notes_on_the_results": {"notes": ["With 2% less and more volume (steps of 0.02 in ln V), and the shape and atoms relaxed, in the same magnetic order, the pressure changes by +1.83 and −1.66 GPa, which is a bulk modulus of 87.3 GPa. Each 1% of volume changes a by 0.26% and c by 0.47%.", "The integral of the spin density's size, which is 0.32 μB per atom, changes by −8.74% when squeezed and by +7.81% when stretched, so d ln m/d ln V is 4.14.", "In this method a strain lowers the structure's energy, so it is mechanically unstable, and these results are for it with its symmetry kept.", "The remaining notes are on the crystal's structure and ground state.", "Only some starts reach its moments, and DFT often gives such a metal moments that the real one lacks, so this one's may not be real."]}, "run_times": {"this_property": ["r²SCAN relaxation in a fixed cell, 7 runs (4 atoms, 2,890 k-points, spin-polarised): from 23 s to 37 s (both of those: 3 steps) on 16 vCPUs (AMD EPYC), summing to 3.5 min."]}}